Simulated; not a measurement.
{"formula": "Al4Si", "space_group": "I4/m", "property": "plasma frequency and Fermi velocity", "method": {"name": "r²SCAN", "program": "The DFT code and BoltzTraP2 26.3.1", "known_error": "In our tests on 28 metals, its plasma frequencies missed the measured ones by 13% in the median and were mostly too high, most of all in the magnets Fe and FeSn, at 1.7 and 2.6 times the measured."}, "notes": ["BoltzTraP2 interpolated the bands from 10052 irreducible k-points. The sums over the Fermi surface are at 300 K, without spin–orbit coupling. The plasma frequency is Drude's, unscreened. All electrons are taken to have one mean free path λ, which isn't calculated. Correlations that make electrons heavier are left out."], "values": {"plasma_frequency_eV": 11.37, "rms_fermi_velocity_1e5_m_per_s": 14.0, "resistivity_times_mean_free_path_1e-16_ohm_m2": 5.53, "lowest_plasma_frequency_eV": 11.33, "highest_plasma_frequency_eV": 11.38, "resistivity_times_mean_free_path_along_best_axis_1e-16_ohm_m2": 5.49, "resistivity_times_mean_free_path_along_worst_axis_1e-16_ohm_m2": 5.55}, "structure": {"cell": {"a": 6.294, "c": 3.891}, "sites": [["Al", "8h", 0.2013, 0.4002, 0], ["Si", "2a", 0, 0, 0]], "relaxed_in": "r²SCAN", "starting_structure": "a calculated one from the Alexandria database"}, "ground_state": {"method": "r²SCAN", "program": "dft", "energy_above_hull_meV_per_atom": 119, "magnetic_order": "none"}, "notes_on_the_results": {"notes": ["The plasma frequency is 11.38 eV in the ab plane and 11.33 along c, with a root mean square of 11.37. On their own k-mesh, these sums have 0.39 states per eV and atom at the Fermi level.", "The resistivity times λ is 5.55 × 10⁻¹⁶ Ω m² in the ab plane and 5.49 along c, with a harmonic mean of 5.53."]}, "run_times": {"this_property": ["r²SCAN single point with band energies, 6 runs (5 atoms, 640 k-points): from 7 s (bands at 168 k-points) to 10 s (bands at 320 k-points) on 4 vCPUs (AMD EPYC), summing to 53 s.", "r²SCAN single point with band energies, 6 runs (5 atoms, 640 k-points): from 9 s (bands at 1,155 k-points) to 13 s (bands at 2,513 k-points) on 16 vCPUs (AMD EPYC), summing to 61 s.", "BoltzTraP2, band interpolation and Boltzmann transport, 4 runs (5 atoms, 6 bands): from 11 s (168 irreducible k-points) to 59 s (3,162 irreducible k-points) on 4 vCPUs (Intel Xeon), summing to 96 s.", "BoltzTraP2, band interpolation and Boltzmann transport (5 atoms, 6 bands, 10,052 irreducible k-points): 7.5 min on 32 vCPUs (AMD EPYC).", "Together these used 4.4 vCPU-hours."]}}